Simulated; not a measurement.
{"formula": "YbZn2As2", "space_group": "P-3m1", "property": "surface energy and work function", "of": {"face": "(1 1 -2 1)", "termination": "Zn, with As at 0.22 Å beneath it as cut"}, "method": {"name": "r²SCAN on a slab", "program": "dft", "known_error": "In our r²SCAN tests, work functions were 0.2 eV too low on average and up to 0.7 (37 faces of 16 crystals), and five elements' mean surface energies within 21% of measurement; compounds' are untested."}, "notes": ["The surface stress is rough: in our test on one face of a metal, it went from 0.8 to 1.9 N/m with the mesh and the thickness.", "The cut breaks 11.7 Zn–As (2.51 to 2.59 Å), 7.8 Yb–As (2.96 Å) and 7.8 Yb–Zn (3.46 Å) bonds per nm², besides 5.8 Zn–Zn (3.02 Å) contacts, for the two new faces together.", "The slab is bare and stoichiometric. A learned potential (PET-OMat) chose its cut and starting positions, from which r²SCAN relaxed it. A reconstruction may have been missed, and no other thickness was tried.", "The values leave out spin–orbit coupling.", "The remaining notes are on the crystal's structure and ground state.", "r²SCAN binds trivalent Yb too weakly, by about 0.6 eV for each Yb atom beyond its usual error, and divalent YbCl₂ by 0.4, in our tests against measurement."], "caution": "Some of these results are doubtful; see the notes after them.", "values": {"surface_energy_J_per_m2": 0.99, "work_function_eV": 4.62, "tensile_surface_stress_averaged_over_directions_N_per_m": 2.1, "outer_atoms_move_out_from_slab_middle_A": {"Zn": -0.41}}, "structure": {"cell": {"a": 4.155, "c": 6.818}, "sites": [["Yb", "1a", 0, 0, 0], ["Zn", "2d", "1/3", "2/3", 0.365], ["As", "2d", "1/3", "2/3", 0.7444]], "relaxed_in": "r²SCAN", "starting_structure": "a calculated one from the Materials Project", "slab": {"atoms": 30, "thickness_A": 11.9, "surface_cell": {"a": 7.2, "b": 7.98, "gamma": 63.2}}}, "ground_state": {"method": "r²SCAN", "program": "dft", "energy_above_hull_meV_per_atom": 0, "magnetic_order": "none"}, "notes_on_the_results": {"notes": ["Relaxing forms new Zn–As bonds of 2.81 Å in place of severed ones.", "It moves Zn atoms by up to 2.0 Å, so the values are of a face that has rearranged, and may no longer end as it was cut.", "The remaining notes are on the crystal's structure and ground state.", "r²SCAN puts ytterbium's filled 4f states too high, which often closes a gap. In that functional the crystal's electrons nearly fill whole bands, so the real one may well be a semiconductor.", "Spin–orbit coupling takes the ground state's density of states at the Fermi level from 0.14 to 1.52 per eV per atom. So large a change may come from a sharp peak, and is then unreliable."]}, "run_times": {"this_property": ["The learned potential PET-OMat, first guess at the structure, which DFT may not use (5 atoms): 8 s on 4 vCPUs (AMD EPYC).", "The learned potential PET-OMat, screening and relaxations of candidate slabs, 3 runs (at most 112 atoms): from 25 s (1 face) to 2.2 min (12 faces) on 16 vCPUs, summing to 3.4 min.", "r²SCAN relaxation in a fixed cell, 5 runs (cell with vacuum): from 7 s (15 atoms, 81 k-points, 5 steps) to 5.6 min (40 atoms, 25 k-points, 11 steps) on 16 vCPUs, summing to 9.7 min.", "r²SCAN single point, 7 runs: from 7 s (15 atoms, 169 k-points, cell with vacuum) to 5.2 min (40 atoms, 49 k-points, cell with vacuum) on 16 vCPUs, summing to 8.9 min.", "r²SCAN single point, 2 runs (5 atoms): 20 s (1,690 k-points) and 88 s (1,976 k-points) on 4 vCPUs (Intel Xeon).", "Together these used 6.0 vCPU-hours.", "These runs were for 5 cuts of its faces together."]}}